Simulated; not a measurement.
{"material": "amorphous Hf₀.₈La₀.₂O₁.₉ on In₂AsP", "family": "amorphous insulators on silicon, germanium and other cubic channels", "design": {"channel": "In2AsP", "host": "Hf", "guest": "La", "share": 0.2, "nitrogen": 0}, "what": "one cell of amorphous Hf₀.₈La₀.₂O₁.₉", "formula": "Hf24La6O57", "method": "Quenched from the melt with the learned potential PET-MAD, which also gave the vibrations, and relaxed with its cell in r²SCAN (our DFT code). The gap with vibrations is from one snapshot, so its difference from the gap at rest is noisy. A gap is at Γ. It passes over one filled level for every 20 anions, and up to as many empty ones that are spread over fewer than ten atoms. The optical permittivity is from r²SCAN in VASP.", "check_against_measurements": {"summary": "This method failed its check, against internal photoemission from one group on 12 channels and photoemission from seven groups on silicon. Between channels, a change in the insulator's conduction edge over the channel's valence edge was 0.68 eV off (root mean square), where 0.5 was allowed and predicting no change gives 0.70. A change of insulator was 0.69 eV off for electrons, against 0.64, and 0.87 for holes, against 0.92. Without silica, both were about twice as far off as predicting no change. Against internal photoemission, the conduction edges of insulators other than silica lay 0.5 eV too low on silicon, on average, and 0.5 eV too high on germanium. Barriers for holes were 0.7 eV too high on average, and Al₂O₃'s and HfO₂'s on silicon 0.9 to 2.3 eV too high. Nine of the alloy channels weren't compared, SiGe among them. The channel's gap, which the barrier for electrons subtracts, is unchecked, as are the density, the permittivity and the bonds.", "properties": {}}, "caveats": ["By our own rule, a cell is partly crystallised if its cations' strongest Bragg peak is over half a perfect crystal's. Glassy ones have 0.15 to 0.4 of it, and some lie between.", "The hybrid's gaps of these glasses can miss those of real films by about 2 eV either way. Silica's is 9.9 eV against a measured 8.9 (Afanas'ev and Stesmans, 2000)."], "quench_ps": 13.8, "partly_crystallised": false, "density_g_cm3": 8.109, "optical_permittivity_zz": 3.904, "gap_ev": {"r2scan": 4.598, "hse06": 5.67, "dielectric_dependent_pbe0": 6.479, "dielectric_dependent_pbe0_with_vibrations": 6.338}, "cations": {"Hf": {"anions_around": 6.208, "median_bond_angstrom": 2.09}, "La": {"anions_around": 7.333, "median_bond_angstrom": 2.524}}, "largest_force_left_ev_angstrom": 0.037, "structure_from_learned_potential": {"lattice_angstrom": [[10.697, 0.0, 0.0], [0.0, 10.697, 0.0], [0.0, 0.0, 10.697]], "sites_fractional": [["O", 0.4965, 0.3355, 0.9525], ["Hf", 0.1844, 0.3889, 0.3715], ["O", 0.1561, 0.2102, 0.7446], ["O", 0.1707, 0.5793, 0.7808], ["Hf", 0.6259, 0.386, 0.8075], ["O", 0.6744, 0.9247, 0.4945], ["O", 0.6784, 0.6712, 0.6058], ["O", 0.5881, 0.0495, 0.1986], ["Hf", 0.7231, 0.9162, 0.1475], ["O", 0.3484, 0.5986, 0.0346], ["Hf", 0.5171, 0.8999, 0.8644], ["Hf", 0.1579, 0.1087, 0.415], ["O", 0.0417, 0.2706, 0.3814], ["O", 0.5789, 0.2215, 0.7091], ["La", 0.9806, 0.6867, 0.2942], ["Hf", 0.6158, 0.0641, 0.6159], ["O", 0.1252, 0.4122, 0.5858], ["Hf", 0.1363, 0.5982, 0.5954], ["O", 0.3992, 0.8386, 0.0046], ["O", 0.7356, 0.4221, 0.6569], ["O", 0.944, 0.449, 0.7607], ["O", 0.156, 0.8623, 0.1095], ["Hf", 0.1421, 0.235, 0.0699], ["O", 0.9014, 0.1721, 0.7545], ["O", 0.357, 0.5497, 0.5591], ["La", 0.3623, 0.1952, 0.8241], ["Hf", 0.6507, 0.7479, 0.4333], ["O", 0.6384, 0.7718, 0.2361], ["O", 0.6735, 0.9397, 0.7625], ["O", 0.6903, 0.3366, 0.415], ["O", 0.4675, 0.7639, 0.5143], ["Hf", 0.8307, 0.8857, 0.8505], ["Hf", 0.8776, 0.9564, 0.4803], ["O", 0.8764, 0.7122, 0.8434], ["Hf", 0.5051, 0.6201, 0.6766], ["O", 0.7824, 0.1264, 0.5147], ["O", 0.9757, 0.142, 0.1016], ["Hf", 0.1135, 0.3923, 0.802], ["O", 0.4274, 0.2372, 0.1525], ["O", 0.6941, 0.2788, 0.1921], ["O", 0.2431, 0.1039, 0.9879], ["O", 0.2506, 0.3593, 0.946], ["O", 0.7274, 0.2862, 0.9393], ["Hf", 0.8785, 0.1792, 0.9377], ["O", 0.493, 0.0638, 0.9516], ["O", 0.5729, 0.5704, 0.3932], ["O", 0.6394, 0.8162, 0.9909], ["O", 0.7526, 0.0408, 0.9987], ["La", 0.4791, 0.3517, 0.5049], ["O", 0.4666, 0.4345, 0.7159], ["Hf", 0.499, 0.6994, 0.1055], ["Hf", 0.3279, 0.8815, 0.6], ["O", 0.1565, 0.5766, 0.3846], ["O", 0.9796, 0.9907, 0.9018], ["O", 0.9551, 0.6247, 0.5756], ["O", 0.3929, 0.7552, 0.2471], ["O", 0.1937, 0.3768, 0.1808], ["O", 0.0158, 0.3134, 0.9501], ["Hf", 0.5903, 0.1978, 0.0547], ["Hf", 0.6834, 0.1543, 0.3417], ["O", 0.9067, 0.9166, 0.673], ["O", 0.0351, 0.9365, 0.3558], ["La", 0.3565, 0.0019, 0.1553], ["Hf", 0.8242, 0.5902, 0.7104], ["Hf", 0.3535, 0.6418, 0.3938], ["Hf", 0.0227, 0.9728, 0.1709], ["O", 0.8943, 0.8396, 0.1275], ["Hf", 0.3761, 0.4177, 0.0997], ["O", 0.366, 0.4664, 0.3106], ["O", 0.8388, 0.7801, 0.4134], ["O", 0.1749, 0.102, 0.2272], ["La", 0.9037, 0.3078, 0.5688], ["O", 0.8153, 0.0219, 0.2891], ["La", 0.2163, 0.7484, 0.9283], ["O", 0.2852, 0.2513, 0.447], ["O", 0.5547, 0.5161, 0.135], ["O", 0.2955, 0.9939, 0.462], ["O", 0.8405, 0.5382, 0.2661], ["Hf", 0.0542, 0.0451, 0.7322], ["Hf", 0.6796, 0.4608, 0.2717], ["O", 0.1977, 0.9173, 0.7376], ["O", 0.0272, 0.0801, 0.5476], ["O", 0.5372, 0.1388, 0.4585], ["O", 0.6355, 0.5761, 0.8193], ["O", 0.4161, 0.7589, 0.7669], ["O", 0.2219, 0.7503, 0.5178], ["O", 0.4499, 0.0006, 0.6983]]}, "structure_after_r2scan": {"lattice_angstrom": [[10.861, -0.015, 0.072], [-0.015, 10.767, -0.003], [0.072, -0.003, 10.558]], "sites_fractional": [["O", 0.4971, 0.3355, 0.9521], ["Hf", 0.1856, 0.3883, 0.3734], ["O", 0.1568, 0.2082, 0.743], ["O", 0.1707, 0.5773, 0.7835], ["Hf", 0.6263, 0.3867, 0.8065], ["O", 0.6707, 0.9264, 0.4958], ["O", 0.6802, 0.6668, 0.6027], ["O", 0.5879, 0.0504, 0.1976], ["Hf", 0.7243, 0.9177, 0.1487], ["O", 0.3537, 0.5975, 0.0346], ["Hf", 0.5189, 0.9013, 0.8647], ["Hf", 0.1548, 0.1083, 0.4126], ["O", 0.044, 0.2713, 0.3775], ["O", 0.5738, 0.2238, 0.7079], ["La", 0.977, 0.6855, 0.3095], ["Hf", 0.6133, 0.0656, 0.6174], ["O", 0.1281, 0.4119, 0.5836], ["Hf", 0.1384, 0.5972, 0.5959], ["O", 0.4043, 0.8401, 0.0084], ["O", 0.7435, 0.42, 0.6595], ["O", 0.9492, 0.454, 0.7592], ["O", 0.1575, 0.854, 0.1064], ["Hf", 0.143, 0.2333, 0.0703], ["O", 0.9068, 0.173, 0.7567], ["O", 0.3542, 0.5512, 0.5633], ["La", 0.3626, 0.1936, 0.8241], ["Hf", 0.6492, 0.7508, 0.4344], ["O", 0.6384, 0.7726, 0.236], ["O", 0.6741, 0.9446, 0.7631], ["O", 0.6755, 0.3378, 0.4166], ["O", 0.4686, 0.765, 0.5158], ["Hf", 0.8301, 0.8881, 0.8477], ["Hf", 0.8733, 0.9621, 0.4768], ["O", 0.8686, 0.7145, 0.8386], ["Hf", 0.5063, 0.6204, 0.6762], ["O", 0.7772, 0.1302, 0.517], ["O", 0.9789, 0.1389, 0.1012], ["Hf", 0.1138, 0.3902, 0.8023], ["O", 0.4297, 0.2384, 0.1552], ["O", 0.6925, 0.2809, 0.1908], ["O", 0.2444, 0.103, 0.9876], ["O", 0.252, 0.357, 0.9433], ["O", 0.7271, 0.2832, 0.9358], ["Hf", 0.8794, 0.181, 0.9405], ["O", 0.4948, 0.0649, 0.9519], ["O", 0.5648, 0.5733, 0.3946], ["O", 0.6398, 0.8182, 0.9905], ["O", 0.7565, 0.0394, 0.9982], ["La", 0.4714, 0.3481, 0.5057], ["O", 0.4714, 0.4363, 0.7131], ["Hf", 0.504, 0.6999, 0.1049], ["Hf", 0.3286, 0.8829, 0.5961], ["O", 0.1596, 0.5765, 0.3838], ["O", 0.9801, 0.9889, 0.9022], ["O", 0.9591, 0.6239, 0.5679], ["O", 0.3968, 0.7544, 0.2484], ["O", 0.1973, 0.3744, 0.18], ["O", 0.0173, 0.3137, 0.9521], ["Hf", 0.59, 0.199, 0.0538], ["Hf", 0.6779, 0.1564, 0.3416], ["O", 0.9066, 0.9204, 0.6715], ["O", 0.0292, 0.938, 0.3514], ["La", 0.3601, 0.0018, 0.1591], ["Hf", 0.8265, 0.5895, 0.7064], ["Hf", 0.3578, 0.6391, 0.3942], ["Hf", 0.027, 0.9669, 0.1614], ["O", 0.8929, 0.8407, 0.1323], ["Hf", 0.3774, 0.4171, 0.0991], ["O", 0.3658, 0.4625, 0.3123], ["O", 0.8348, 0.7854, 0.4191], ["O", 0.1753, 0.0983, 0.2238], ["La", 0.907, 0.3048, 0.5703], ["O", 0.8081, 0.0247, 0.2921], ["La", 0.2271, 0.7438, 0.9266], ["O", 0.2811, 0.2473, 0.4457], ["O", 0.5541, 0.5168, 0.1353], ["O", 0.2905, 0.9928, 0.457], ["O", 0.8311, 0.5423, 0.2773], ["Hf", 0.0557, 0.043, 0.7313], ["Hf", 0.674, 0.4625, 0.2742], ["O", 0.1984, 0.9192, 0.7338], ["O", 0.023, 0.0829, 0.5456], ["O", 0.5334, 0.1359, 0.459], ["O", 0.6346, 0.5746, 0.8188], ["O", 0.4194, 0.7587, 0.7696], ["O", 0.2254, 0.7484, 0.5209], ["O", 0.4493, 0.999, 0.6986]]}, "run_times": ["r²SCAN and HSE06 on the channel's crystal in our DFT code (8 atoms): 118 s on 16 vCPUs (AMD EPYC).", "melt, quench and vibrations of the glass with PET-MAD, 6 runs (87 atoms): 775 to 842 s each on 4 vCPUs (Intel Xeon).", "r²SCAN relaxation of the glass in our DFT code, 6 runs (87 atoms): 113 to 552 s each on 16 vCPUs (AMD EPYC, Intel Xeon).", "levels of the glass in our DFT code, once with HSE06 and twice with dielectric-dependent PBE0, 6 runs (87 atoms): 281 to 565 s each on 16 vCPUs (AMD EPYC).", "melt and quench of the insulator on the channel with PET-MAD, 10 runs (245 atoms): 1,143 to 1,489 s each on 16 vCPUs (AMD EPYC).", "r²SCAN relaxation of the stack in our DFT code, 10 runs (245 atoms): 342 to 859 s each on 16 vCPUs (AMD EPYC, Intel Xeon)."]}